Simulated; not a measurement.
{"molecule": "InFCl", "what": "The cross section and rate for the ionisation of chlorofluoroindium by electrons, with its polarisability, in the gas", "formula": "ClFIn", "about": "Each species is calculated as one molecule in vacuum, in its lowest form found. Molecules are chosen to fill series, and some have never been made.", "series": ["The ions of MFCl, in the gas", "The ions of InClX, in the gas", "The ions of InFX, in the gas", "The ions of InFₙCl, in the gas", "The ions of InF₂₋ₙClₙ, in the gas", "The ions of InFClₙ, in the gas"], "method": {"structure": "The lowest form found of the neutral, a doublet, from starts that the learned potential OrbMol-v2 proposed. It was relaxed in ωB97X-D3(BJ), in PySCF.", "cross_section": "The binary-encounter-Bethe (BEB) model of Kim and Rudd (Phys. Rev. A 50, 3954), a formula with no fitted constant, on the binding and kinetic energies of Hartree–Fock orbitals from PySCF 2.15.1. Those are in def2-TZVP. The level with the largest share (98%) of the orbital that ωB97X-D3(BJ)'s ion lacks is moved to ωB97M-V's vertical ionisation energy, as is any that lies above that, and the others keep Hartree–Fock's energies, which are often too deep. The rates depend strongly on those levels, so they're rougher than the peak. It's the total over all the ions that a collision gives, but leaves out excitation followed by autoionisation. Orbitals of like energies are listed together. Atoms beyond Ne have that basis uncontracted, and SBKJC core potentials, after Huo and Kim (Chem. Phys. Lett. 319, 576). Ionisation from those cores is left out.", "on_G₀W₀'s_levels": "The same sum, on ωB97X-D3(BJ)'s orbitals in that basis, with their binding energies from PySCF's G₀W₀ (density-fitted, by analytic continuation), and with no level moved. Each estimates a band of the photoelectron spectrum, without spin–orbit coupling, though beyond about 20 eV a real band often breaks up into satellites. Levels that DFT puts deeper than 40 eV only keep DFT's energies, and are marked so. A level's make-up is Löwdin's, in the free atoms' orbitals. Each spin has levels of its own, which only roughly stand for the ion's multiplets.", "dipole_and_polarisability": "ωB97M-V without its VV10 term, in PySCF, with all electrons in x2c-TZVPPall and diffuse functions. The polarisability is the electronic part alone, from the dipole in small static fields."}, "checks_against_measurements": ["On 13 measured peak cross sections of main-group molecules (etchants, CO2 and halides of Si, Ga, Ge and Sn), BEB on Hartree–Fock's levels is off by a mean of 1.54 Å² (20.6%), and it misses the limits that were set beforehand (20% in values, 50% in their differences, and 85% of those with the right sign). Its mean signed error is -9.8%, and its largest is 3.71 Å². Its differences between related molecules are 38% off, and 10 of the 11 that are clearly not zero have the right sign. On those 13, BEB on G₀W₀'s levels is off by 22.7%, and misses the limits too. On 7 more (alcohols, oxides of nitrogen and C2H2), which are too few to judge, the two are off by 12.5% and 20.6%, or 16.1% and 19.5% with a rough value for SiMe4.", "The rates, and the cross sections away from the peak, aren't checked.", "On 240 measured photoelectron bands up to 20 eV, of 50 small closed-shell molecules with no metal (matched in order), G₀W₀ is off by a mean of 0.24 eV (1.6%) and at most 1.0 eV, which passes the limit of 3% that was set beforehand. On 58 measured first bands of closed shells, many with heavy atoms, G₀W₀ is off by a mean of 0.15 eV (1.3%) and at most 0.5 eV, which passes the limit of 3% that was set beforehand. Radicals' aren't checked.", "On 16 measured polarisabilities (of hydrides, halides, three metallocenes and OsO4), ωB97M-V is off by a mean of 0.31 Å³ (3.6%), which passes the limit of 6% that was set beforehand, as do its trends. It had no case like this one, so this counts as unchecked."], "vertical_ionisation_energy_eV": {"ωB97M-V": 9.54, "PBE0-D3(BJ)": 9.58, "r²SCAN-D4": 9.6, "B2GP-PLYP-D3(BJ)": 9.57, "CCSD(T)": 9.52}, "Hartree–Fock_orbitals_[binding_eV,kinetic_eV,electrons]": [[9.9, 25.7, 1, "moved to the ionisation energy"], [12.5, 23.3, 4], [13.4, 32.5, 1], [14.5, 34.5, 1], [15.7, 81.0, 3], [15.9, 79.6, 1], [16.3, 69.0, 1], [17.2, 69.2, 1], [28.0, 54.3, 1], [28.3, 62.6, 1], [29.4, 122.7, 8], [30.2, 83.9, 1], [30.4, 74.8, 1], [40.6, 104.1, 2], [98.9, 89.6, 6], [146.2, 59.7, 2], [713.5, 1013.5, 2]], "BEB_cross_section_Å²": {"10 eV": 0.0376, "12 eV": 0.21, "15 eV": 0.951, "20 eV": 2.6, "30 eV": 4.8, "50 eV": 6.94, "70 eV": 7.57, "100 eV": 7.6, "200 eV": 6.43, "500 eV": 4.05, "1000 eV": 2.54}, "its_peak": {"eV": 84, "Å²": 7.66}, "BEB_rate_coefficient_for_Maxwellian_electrons_m³_per_s": {"kT = 2 eV": {"value": 1.5e-16, "with_the_methods'_highest_and_lowest_ionisation_energies": [1.5e-16, 1.5e-16]}, "kT = 3 eV": {"value": 1.3e-15, "with_the_methods'_highest_and_lowest_ionisation_energies": [1.3e-15, 1.3e-15]}, "kT = 5 eV": {"value": 9.1e-15, "with_the_methods'_highest_and_lowest_ionisation_energies": [9e-15, 9.1e-15]}, "kT = 10 eV": {"value": 4.9e-14, "with_the_methods'_highest_and_lowest_ionisation_energies": [4.9e-14, 4.9e-14]}}, "on_G₀W₀'s_levels": {"G₀W₀_levels_[binding_eV,kinetic_eV,electrons,make-up]": [[9.6, 31.8, 1, "47% In 5s, 22% Cl 3p"], [11.9, 24.8, 4, "94% Cl 3p"], [12.7, 47.3, 1, "54% Cl 3p, 34% F 2p"], [13.4, 66.6, 1, "66% F 2p, 24% Cl 3p"], [13.6, 80.5, 3, "94% F 2p"], [13.8, 61.8, 1, "61% F 2p, 31% Cl 3p"], [14.8, 54.4, 1, "52% F 2p, 24% In 5s"], [15.4, 53.1, 1, "49% F 2p, 29% In 5s"], [24.5, 77.9, 2, "55% In 4d, 39% Cl 3s"], [26.0, 61.0, 1, "47% In 4d, 46% Cl 3s"], [26.0, 121.2, 8, "98% In 4d"], [26.2, 56.1, 1, "50% Cl 3s, 43% In 4d"], [34.6, 104.9, 2, "90% F 2s"], [86.4, 89.8, 6, "100% In 4p", "DFT's"], [129.5, 60.5, 2, "100% In 4s", "DFT's"], [672.2, 1012.9, 2, "100% F 1s", "DFT's"]], "BEB_cross_section_Å²": {"10 eV": 0.0256, "12 eV": 0.199, "15 eV": 1.21, "20 eV": 3.08, "30 eV": 5.55, "50 eV": 7.92, "70 eV": 8.59, "100 eV": 8.61, "200 eV": 7.28, "500 eV": 4.56, "1000 eV": 2.85}, "its_peak": {"eV": 84, "Å²": 8.68}, "BEB_rate_coefficient_for_Maxwellian_electrons_m³_per_s": {"kT = 2 eV": 1.8e-16, "kT = 3 eV": 1.6e-15, "kT = 5 eV": 1.1e-14, "kT = 10 eV": 5.7e-14}, "agreement": "Its first level, at 9.64 eV, is 1% above ωB97M-V's vertical ionisation energy. Its peak is 13% above that on Hartree–Fock's levels, and its rate at kT = 3 eV is 19% above theirs."}, "in_ωB97M-V": {"dipole_moment_D": 2.96, "mean_polarisability_Å³": 8.03}, "atoms_in_ωB97X-D3(BJ)_Å": "In 0.000 0.000 0.000; F -1.831 -0.498 0.484; Cl 1.165 -1.443 -1.419", "run_times": ["ωB97X-D3(BJ) relaxations of a neutral species, with its vibrations, and its single points in four functionals and with spin–orbit coupling, and its ions at that structure, its Hartree–Fock orbitals and its dipole in small fields, in PySCF (3 atoms): 129 s on 4 vCPUs (AMD EPYC).", "ωB97X-D3(BJ) single points of a neutral and its cation, with the neutral's Hartree–Fock orbitals and G0W0 levels, in PySCF (3 atoms): 27 s on 4 vCPUs (AMD EPYC)."]}